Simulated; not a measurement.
{"formula": "Rb2EuF6", "space_group": "P-3m1", "property": "Mössbauer parameters", "of": {"nucleus": "151Eu"}, "method": {"name": "r²SCAN", "program": "dft", "known_error": "In our tests its isomer shifts missed 26 measured ones by 1.3 mm/s on average, of a range of 14."}, "notes": ["The parameters are for atoms at rest. Velocities are for the γ ray of 21.54 keV. The coupling is eQVzz, for the ground level's tabulated quadrupole moment Q of +903 mb (Stone, IAEA, INDC(NDS)-0833, 2021).", "The isomer shift is against EuF₃, from the density at the nucleus by a straight line that is fitted to the measured shifts of 26 sites. It spreads the shifts of Eu(II) about half as widely again as they are measured. For Eu(III) it has held only in oxides and a fluoride. Beside Cl and Br, r²SCAN left that ion partly divalent, and its shift 4 mm/s too low. We haven't compared this nucleus's calculated couplings with measured ones.", "Spin–orbit coupling is left out, which can move the gradients at and beside Eu. In our tests it moved some heavy elements' by next to nothing, and Bi's in Bi₂Se₃ by over half.", "The gradients are those of the magnetic state, whose order, uneven filling of the orbitals or slight distortion can give a site a gradient or an asymmetry that the structure's symmetry forbids.", "The remaining notes are on the crystal's structure and ground state.", "r²SCAN puts Eu's filled 4f levels too high, which narrows the gap of a compound of divalent Eu or closes it, and its volume can be 5% too small. It also binds trivalent Eu too weakly, by about 0.6 eV for each Eu atom beyond its usual error, in our test against measurement.", "Beside the open 4f shell of trivalent Ce, Eu or Yb, the gap in r²SCAN usually opens at the 4f levels, and was 4 to 8 times too narrow in our tests on five oxides.", "r²SCAN can choose the wrong magnetic order, or give one to a crystal that really has none."], "caution": "The crystal's structure or ground state is in some doubt; see the notes after the results.", "values": {"sites": {"Eu": {"isomer_shift_mm_per_s": 10.5, "quadrupole_coupling_mm_per_s": null}}}, "structure": {"cell": {"a": 6.323, "c": 4.665}, "sites": [["Rb", "2d", "1/3", "2/3", 0.2879], ["Eu", "1a", 0, 0, 0], ["F", "6i", 0.167, 0.833, 0.7656]], "relaxed_in": "r²SCAN", "starting_structure": "a calculated one from the Alexandria database"}, "ground_state": {"method": "r²SCAN", "program": "dft", "energy_above_hull_meV_per_atom": 20, "magnetic_order": "ferromagnetic", "kind_of_order_is_decided_in_this_method": false}, "notes_on_the_results": {"notes": ["At Eu the calculation gives a quadrupole coupling eQVzz of +25.37 mm/s, from Vzz = +20.2 at 71° to its shortest bond (to F) and η = 0.86, with Vzz in 10²¹ V/m².", "No quadrupole coupling is given as a value, since the f shell isn't half full, and this calculation can't be relied on for which of its orbitals are filled.", "No hyperfine field is given, since in our tests at Eu and Gd its contact part was 3 to 8 times the whole measured field.", "The remaining notes are on the crystal's structure and ground state.", "The crystal lies 20 meV per atom above another structure of this formula, one built by analogy with a form of Rb₂TbF₆, in space group C2/c.", "Its Eu has a moment of about 6 μB, which marks it as trivalent, or nearly so. The real trivalent ion has no moment in its ground state, since its orbital moment, which is left out here, cancels its spin. r²SCAN also puts its one empty majority-spin 4f level at or just above the Fermi level, which closes any real gap or makes it far too narrow.", "The magnetic order is undecided, since the lowest states are too close to rank with confidence.", "A distortion to a lower symmetry strains the crystal by up to 1.5% and shifts atoms by up to 0.05 Å, which is averaged out in the structure that is given."]}, "run_times": {"this_property": ["r²SCAN single point with electric field gradients (9 atoms, 240 k-points, spin-polarised): 62 s on 16 vCPUs (Intel Xeon)."]}}